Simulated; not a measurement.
{"formula": "K2BaNpF8", "space_group": "I-4m2", "property": "Mössbauer parameters", "of": {"nucleus": "237Np"}, "method": {"name": "r²SCAN", "program": "dft", "known_error": "In our tests its isomer shifts missed 6 measured ones by 6 mm/s on average, of a range of 92."}, "notes": ["The parameters are for atoms at rest. They are calculated with harder PAW data than usual. Velocities are for the γ ray of 59.54 keV. They are calculated without the U, on the structure and in the magnetic order that r²SCAN+U gave. The coupling is eQVzz, for the ground level's tabulated quadrupole moment Q of +3886 mb (Stone, IAEA, INDC(NDS)-0833, 2021).", "The isomer shift is against NpAl₂, from the density at the nucleus by a straight line that is fitted to the measured shifts of 6 sites. So few sites, of which only one is in a metal, make the known error itself unsure. The one of Np(VI) was missed by 16 mm/s when it was left out of the fit. We haven't compared this nucleus's calculated couplings with measured ones.", "Spin–orbit coupling is left out, which can move the gradients at and beside Np. In our tests it moved some heavy elements' by next to nothing, and Bi's in Bi₂Se₃ by over half.", "The gradients are those of the magnetic state, whose order, uneven filling of the orbitals or slight distortion can give a site a gradient or an asymmetry that the structure's symmetry forbids.", "The remaining notes are on the crystal's structure and ground state.", "The ground state's moments on neptunium are the spins alone, without the orbital moments that spin–orbit coupling brings. The real moments on neptunium, and their order, may be quite different, or they may vanish.", "With spin–orbit coupling a gap in r²SCAN+U is usually too narrow, so it needn't be nearer the real one than the gap without.", "r²SCAN+U can choose the wrong magnetic order, or give one to a crystal that really has none."], "caution": "The crystal's structure or ground state is in some doubt; see the notes after the results.", "structure": {"cell": {"a": 5.992, "c": 11.737}, "sites": [["K", "2a", 0, 0, 0], ["K", "2c", 0, 0.5, 0.25], ["Ba", "2b", 0, 0, 0.5], ["Np", "2d", 0, 0.5, 0.75], ["F", "16j", 0.2179, 0.2777, 0.6369]], "relaxed_in": "r²SCAN+U (U = 1 eV on Np)", "starting_structure": "a calculated one from the Alexandria database"}, "values": {"sites": {"Np": {"isomer_shift_mm_per_s": -4, "quadrupole_coupling_mm_per_s": null}}}, "ground_state": {"method": "r²SCAN+U", "program": "dft", "energy_above_hull_meV_per_atom": 3, "magnetic_order": "ferromagnetic", "kind_of_order_is_decided_in_this_method": false}, "notes_on_the_results": {"notes": ["At Np the calculation gives a quadrupole coupling eQVzz of −2.05 mm/s, from Vzz = −1.05 along c and η = 0, with Vzz in 10²¹ V/m².", "No quadrupole coupling is given as a value, since the f shell may be partly filled, and this calculation can't be relied on for which of its orbitals are filled.", "No hyperfine field is given, since at Np it usually comes mostly from the 5f electrons' orbital moment, which needs spin–orbit coupling.", "The remaining notes are on the crystal's structure and ground state.", "The magnetic order is undecided, since the lowest states are too close to rank with confidence.", "The electrons with a U may settle in several states, and this is the lowest that a search found in this cell."]}, "run_times": {"this_property": ["r²SCAN single point, 2 runs (12 atoms, spin-polarised): 38 s (75 k-points) and 91 s (200 k-points) on 4 vCPUs (Intel Xeon).", "r²SCAN single point with electric field gradients (12 atoms, 200 k-points, spin-polarised, 800 eV cutoff): 3.8 min on 4 vCPUs (Intel Xeon).", "Together these used 24 vCPU-minutes."]}}